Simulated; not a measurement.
{"property": "XPS core-level shifts at a defect", "host": "α-Al₂O₃", "formula": "Al2O3", "space_group": "R-3c", "defect": "Hf on a site of Al next to Y on a site of Al", "symbol": "Hf_Al–Y_Al(+1)", "charge": 1, "series": ["Core-level shifts of Hf in α-Al₂O₃", "Core-level shifts of Y in α-Al₂O₃", "Core-level shifts of the host's atoms around a guest on a site of Al next to Y on a site of Al in α-Al₂O₃"], "method": "Every value is calculated by DFT, and not measured, in the plane-wave PAW program VASP 6.6.1. The cell has 190 sites, on a lattice from r²SCAN in our DFT code, with one mean-value k-point, a cutoff of 410 eV and the PAW files Al_GW, Hf_sv_GW, O and Y_sv. The start is the lowest state of this charge in an earlier search of many sites, shapes and spins, in r²SCAN and HSE06. Its relaxation is in the meta-GGA r²SCAN, as a closed shell. That state's bonds, charges and core levels are used to choose at most three atoms, within 5.5 Å of the defect. On that structure, r²SCAN, the screened hybrid HSE06 and the GGA PBEsol give each one's binding energy as the difference of two total energies (ΔSCF), without and with a whole core hole. Its electron leaves the cell, the valence electrons relax, and the atoms and the other core electrons are held. The hole has no spin, and there is no spin–orbit coupling. Such an energy holds a constant of the PAW file, so only its shift is given, from a reference in the same supercell. Our own code aligns each cell with the perfect one by its far atoms' core levels, and takes out the potential of a charged defect's images, as Kumagai and Oba's point charges (Phys. Rev. B 89, 195205) in the crystal's calculated static permittivity. Bader charges are from critic2, with the smooth valence density summed in the whole density's basins, so they can differ from all-electron ones. The warm-ups start from neutral atoms' density, which in a charged cell draws a harmless warning from VASP's mixer (BRMIX).", "definitions": "A positive shift is to a higher binding energy. It's that between two peaks of one sample, with one Fermi level, in the limit of few defects. A defect that moves the Fermi level also moves all the peaks together, which isn't counted. A charged defect's own potential is counted, with no screening by free carriers or by a nearby defect of the other sign. The initial-state part is from the Kohn–Sham core level in the ground state, and the screening part is the rest, which is negative where the electrons screen the hole better than at the reference. The final state is the one that an SCF with a closed shell reached, and there are no satellites, widths or intensities. Few atoms lie beside a dilute defect, so a shift doesn't show that its peak could be seen. A small v is a vacancy.", "lab_check": "This method missed its lab check, whose mark was a mean miss of 25%. On 36 shifts of a host's atom with one or two known bonds changed, r²SCAN's mean miss was 0.63 eV, or 56% of the measured shifts' mean size (59% in HSE06 and 52% in PBEsol). Of the 34 that were measured at 0.3 eV or more, it gave 33 the right sign and 1 almost no shift, but it gave the smaller shift of Si–H in silicon the wrong sign. All are lines of O, C, Si, Ge or As, so no metal's line was checked, and none was measured at a lone defect in a bulk crystal. They are of the same bond at a surface, at an interface or in a film, where its strain, screening and charge differ. Our shift was too large in 13 of the 14 where our defect was charged (mostly O–H), and too small in 15 of the 22 where it was neutral. On 6 shifts between two forms of a guest, mostly in heavily doped or implanted samples, r²SCAN's mean miss was 2.55 eV (89%), with every sign right. Most of that miss is from two shifts in SiO₂ between forms of opposite charge, which it made about 2.5 times too large.", "known_error": "In our tests in r²SCAN, a cell about twice as large moved 35 shifts at 16 charged defects by a mean 0.02 eV (1.5% of their mean size) and at most 0.08, and 12 shifts at 6 neutral ones by a mean 0.04 eV (6%) and at most 0.15, at a deep defect in silicon. A cutoff of 600 eV with harder PAW files for the light elements moved 20 shifts by a mean 0.01 eV (0.7%). Like atoms' core levels in the perfect cells differ by up to 0.04 eV, and mostly by under 0.01, so a shift of under 0.1 eV means little. Searching 61 defects again, with three times the random moves, found a lower state at 7 of their 183 stable charges (4%).", "notes": ["In our tests on a few gas molecules, this PAW file for Hf, with its frozen core, made Hf 4f shifts from the HfO₂ molecule's line about 0.3 eV (19%) larger than all-electron ΔSCF's in PySCF."], "lines": [{"line": "Hf 4f", "atom": "Hf1", "which": "the defect's own Hf", "neighbours_in_r²SCAN": "6 O at 1.99 to 2.09 Å", "Bader_charge_in_r²SCAN_e": 2.6, "against": "the line of Hf_Al(+1) in the same crystal", "shift_eV": {"r²SCAN": -0.2, "HSE06": -0.19, "PBEsol": -0.19}, "agreement_between_methods": "The three methods agree on the sign. They span 0.01 eV, or 5% of their mean size.", "parts_in_r²SCAN_eV": {"initial_state": -0.19, "screening": -0.01}, "alignment_and_images_included_in_r²SCAN_eV": 0.01, "reference_sites_in_r²SCAN": [{"neighbours": "6 O at 1.97 to 2.12 Å", "Bader_charge_e": 2.6}]}, {"line": "Y 3d", "atom": "Y2", "which": "the defect's own Y", "neighbours_in_r²SCAN": "9 O at 2.05 to 2.96 Å", "Bader_charge_in_r²SCAN_e": 2.16, "against": "the line of Y_Al(0) in the same crystal", "shift_eV": {"r²SCAN": 0.54, "HSE06": 0.55, "PBEsol": 0.51}, "agreement_between_methods": "The three methods agree on the sign. They span 0.04 eV, or 8% of their mean size.", "parts_in_r²SCAN_eV": {"initial_state": 0.6, "screening": -0.06}, "alignment_and_images_included_in_r²SCAN_eV": 0.41, "reference_sites_in_r²SCAN": [{"neighbours": "6 O at 2.06 to 2.29 Å", "Bader_charge_e": 2.17}]}, {"line": "O 1s", "atom": "O11", "which": "the O whose bonds the defect changes most, or one of several such, which is on or near a site of its own, 2.1 Å from the nearest part of the defect", "neighbours_in_r²SCAN": "2 Al at 1.87 to 1.88 Å, 1 Hf at 2.09 Å and 1 Y at 2.36 Å", "Bader_charge_in_r²SCAN_e": -1.53, "against": "the line of O in the perfect crystal", "shift_eV": {"r²SCAN": 0.16, "HSE06": 0.2, "PBEsol": 0.15}, "agreement_between_methods": "The three methods agree on the sign. They span 0.05 eV, or 29% of their mean size.", "parts_in_r²SCAN_eV": {"initial_state": 0.49, "screening": -0.33}, "alignment_and_images_included_in_r²SCAN_eV": 0.44, "reference_sites_in_r²SCAN": [{"neighbours": "4 Al at 1.86 to 1.97 Å", "Bader_charge_e": -1.67}]}], "structure_in_r²SCAN": {"shape": "One Hf lies on a 6-fold site of Al, with 6 O at 1.99 to 2.09 Å. One Y lies 0.44 Å from a 6-fold site of Al, with 9 O at 2.05 to 2.96 Å. Those two atoms are 3.12 Å apart.", "largest_force_eV_per_Å": 0.02, "triplet_above_the_closed_shell_at_this_structure_and_k_point_eV": 6.56, "nearest_and_most_shifted_atoms": {"columns": "atom, x, y and z (Å from the defect's middle), Bader charge (e), and initial-state shift (eV; Al 2p, Hf 4f, O 1s and Y 3d) from its own site in the perfect crystal, or for one of the defect's own atoms from its reference", "rows": ["Hf1 0.000 0.000 1.559 +2.60 -0.19", "Y2 0.000 0.000 -1.559 +2.16 +0.60", "O3 1.799 -0.109 2.414 -1.55 +0.77", "O4 -0.994 -1.503 2.414 -1.55 +0.77", "O5 -0.805 1.612 2.414 -1.55 +0.77", "O6 -1.097 1.677 -1.991 -1.59 +0.07", "O7 -0.904 -1.789 -1.992 -1.59 +0.07", "O8 2.001 0.112 -1.992 -1.59 +0.07", "O9 0.788 1.376 0.195 -1.53 +0.49", "O10 0.797 -1.370 0.195 -1.53 +0.49", "O11 -1.585 -0.005 0.195 -1.53 +0.49", "Al12 0.006 2.855 1.031 +2.51 +0.45", "Al13 2.470 -1.432 1.031 +2.51 +0.45", "Al14 -2.475 -1.422 1.031 +2.51 +0.45", "O15 -1.614 -0.101 -4.043 -1.67 +0.51", "O16 0.719 1.449 -4.043 -1.67 +0.51", "O17 0.894 -1.347 -4.043 -1.67 +0.51"]}, "references": {"Hf_Al(+1)": "One Hf lies on a 6-fold site of Al, with 6 O at 1.97 to 2.12 Å.", "Y_Al(0)": "One Y lies 0.32 Å from a 6-fold site of Al, with 6 O at 2.06 to 2.29 Å."}, "primitive_cell_Å": ["-4.7596 0.0000 0.0000", "2.3798 -4.1219 0.0000", "-2.3798 1.3740 4.3321"], "supercell_matrix": [[-2, -3, -1], [0, 2, -1], [3, 0, -1]], "nearest_image_Å": 12.7}, "run_times": ["r²SCAN relaxation in VASP, with core levels and a triplet's single point, 3 runs (190 atoms): 558 to 711 s each on 16 vCPUs (AMD EPYC, Intel Xeon).", "r²SCAN relaxation of the perfect cell in VASP, with core levels and Bader charges (190 atoms): 284 s on 16 vCPUs (AMD EPYC).", "r²SCAN single point in VASP, and its Bader charges in critic2, 4 runs (190 atoms): 213 to 267 s each on 16 vCPUs (AMD EPYC, Intel Xeon).", "r²SCAN single points without a core hole and with each, in VASP, from a semilocal warm-up, 4 runs (190 atoms): 305 to 1,026 s each on 16 vCPUs (AMD EPYC, Intel Xeon).", "HSE06 single point without a core hole, in VASP, from a semilocal warm-up, 4 runs (190 atoms): 853 to 1,500 s each on 16 vCPUs (AMD EPYC, Intel Xeon).", "HSE06 single point with a core hole, in VASP, from a semilocal warm-up, 6 runs (190 atoms): 798 to 1,561 s each on 16 vCPUs (AMD EPYC, Intel Xeon).", "PBEsol single points without a core hole and with each, in VASP, from a semilocal warm-up, 4 runs (190 atoms): 247 to 435 s each on 16 vCPUs (AMD EPYC, Intel Xeon).", "PBEsol single point without a core hole, in VASP, from a semilocal warm-up (190 atoms): 63 s on 16 vCPUs (Intel Xeon)."]}